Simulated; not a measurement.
{"formula": "Mn2VO6", "space_group": "P4_2/mnm", "property": "phonon spectrum", "method": {"name": "harmonic phonons by finite displacements in r²SCAN+U", "program": "The DFT code for the forces and phonopy 4.13 for the interpolation, with our own scripts for the force constants and sums", "known_error": "In our tests of r²SCAN on magnetic insulators, mostly with a U, the highest optical frequency at Γ, without any longitudinal shift, was typically 1% from the measured one and at worst 35% (17 crystals), and the entropy, which lacks the spins' part, up to 22% too low (4)."}, "notes": ["The force constants are from frozen waves at 8 distinct wavevectors, on a superlattice that is at least 12 Å across.", "The sums over the modes are given whether or not the crystal survives to each temperature, and leave out anharmonicity, thermal expansion and the spins' part.", "An instability between the calculated wavevectors could be missed, as could a weak one to a uniform strain.", "The Debye temperature is that of a Debye spectrum with the same mean frequency, and can lie far from the usual one, which rests on the sound waves.", "The dispersion's lines are in the reciprocal axes of the conventional cell, and run from Γ up to the wave that doubles the primitive cell. A point with * is interpolated, which is least sure for the lowest branches, and can make a real mode imaginary. Without the LO–TO splitting, its longitudinal modes may be too low at ζ = 0, and any interpolated point is less sure.", "The remaining notes are on the crystal's structure and ground state.", "In our tests on oxides, the gap in r²SCAN with a U missed measured ones by 0.5 eV on average, and was about as often too wide as too narrow.", "r²SCAN+U can choose the wrong magnetic order, or give one to a crystal that really has none."], "caution": "Some of these results are doubtful; see the notes after them.", "structure": {"cell": {"a": 4.432, "c": 8.703}, "sites": [["Mn", "4e", 0, 0, 0.3331], ["V", "2a", 0, 0, 0], ["O", "4f", 0.305, 0.305, 0], ["O", "8j", 0.3051, 0.3051, 0.3328]], "relaxed_in": "r²SCAN+U (U = 1.7 eV on Mn and 1 eV on V)", "starting_structure": "a calculated one from the Alexandria database"}, "values": {"has_imaginary_modes": false, "highest_frequency_cm-1": 757, "optical_frequencies_at_gamma_cm-1": [144, 160, 160, 194, 194, 211, 236, 269, 288, 288, 309, 309, 319, 319, 340, 347, 347, 350, 350, 353, 384, 384, 385, 387, 408, 408, 434, 471, 471, 490, 490, 495, 518, 518, 552, 552, 555, 565, 568, 570, 570, 587, 593, 593, 622, 646, 657, 671, 675, 712, 757], "frequencies_at_zone_boundary_cm-1": {"Z": [98, 98, 105, 105, 178, 178, 186, 186, 233, 233, 243, 243, 288, 288, 314, 314, 317, 317, 328, 328, 335, 335, 362, 362, 378, 378, 422, 422, 446, 446, 488, 488, 513, 513, 515, 515, 543, 543, 561, 561, 571, 571, 575, 575, 579, 579, 627, 627, 654, 654, 666, 666, 738, 738], "M": [137, 137, 169, 169, 170, 170, 214, 214, 238, 238, 247, 247, 300, 300, 304, 304, 307, 307, 323, 323, 357, 357, 381, 381, 391, 391, 393, 393, 408, 408, 485, 485, 508, 508, 509, 509, 520, 520, 543, 543, 565, 565, 571, 571, 582, 582, 608, 608, 675, 675, 689, 689, 737, 737], "A": [146, 146, 160, 160, 203, 203, 252, 252, 262, 262, 278, 278, 280, 280, 288, 288, 291, 291, 298, 298, 306, 306, 323, 323, 376, 376, 423, 423, 454, 454, 511, 511, 511, 511, 520, 520, 533, 533, 541, 541, 546, 546, 573, 573, 587, 587, 589, 589, 671, 671, 693, 693, 735, 735], "R": [166, 166, 183, 183, 199, 199, 218, 218, 234, 234, 239, 239, 300, 300, 305, 305, 315, 315, 316, 316, 319, 319, 336, 336, 377, 377, 397, 397, 454, 454, 490, 490, 508, 508, 539, 539, 546, 546, 552, 552, 561, 561, 594, 594, 612, 612, 619, 619, 627, 627, 695, 695, 728, 728], "X": [168, 168, 178, 178, 203, 203, 216, 216, 237, 237, 244, 244, 269, 269, 285, 285, 302, 302, 333, 333, 337, 337, 357, 357, 401, 401, 414, 414, 416, 416, 482, 482, 518, 518, 529, 529, 543, 543, 544, 544, 563, 563, 594, 594, 610, 610, 616, 616, 661, 661, 664, 664, 739, 739]}, "dispersion_cm-1": {"(ζ, 0, 0)": {"ζ = 0": [0, 0, 0, 144, 160, 160, 194, 194, 211, 236, 269, 288, 288, 309, 309, 319, 319, 340, 347, 347, 350, 350, 353, 384, 384, 385, 387, 408, 408, 434, 471, 471, 490, 490, 495, 517, 517, 552, 552, 555, 565, 568, 570, 570, 587, 593, 593, 622, 646, 657, 671, 675, 712, 757], "ζ = 1/4*": [98, 132, 143, 165, 173, 191, 191, 204, 211, 239, 261, 272, 280, 282, 297, 307, 312, 324, 342, 343, 355, 358, 368, 373, 377, 379, 391, 417, 423, 425, 482, 490, 497, 499, 515, 516, 525, 541, 553, 557, 561, 564, 567, 586, 599, 612, 614, 639, 641, 657, 666, 674, 707, 756], "ζ = 1/2": [168, 168, 178, 178, 203, 203, 216, 216, 237, 237, 244, 244, 269, 269, 285, 285, 302, 302, 333, 333, 337, 337, 357, 357, 401, 401, 414, 414, 416, 416, 482, 482, 518, 518, 529, 529, 543, 543, 544, 544, 563, 563, 594, 594, 610, 610, 616, 616, 661, 661, 664, 664, 739, 739]}, "(ζ, ζ, 0)": {"ζ = 0": [0, 0, 0, 144, 160, 160, 194, 194, 211, 236, 269, 288, 288, 309, 309, 319, 319, 340, 347, 347, 350, 350, 353, 384, 384, 385, 387, 408, 408, 434, 471, 471, 490, 490, 495, 517, 517, 552, 552, 555, 565, 568, 570, 570, 587, 593, 593, 622, 646, 657, 671, 675, 712, 757], "ζ = 1/4": [89, 127, 161, 184, 193, 199, 213, 213, 229, 236, 243, 252, 253, 290, 301, 309, 312, 314, 328, 328, 336, 367, 370, 378, 380, 392, 408, 415, 416, 422, 480, 481, 500, 508, 510, 519, 533, 547, 549, 551, 558, 561, 575, 579, 600, 606, 619, 621, 648, 652, 679, 701, 719, 752], "ζ = 1/2": [137, 137, 169, 169, 170, 170, 214, 214, 238, 238, 247, 247, 300, 300, 304, 304, 307, 307, 323, 323, 357, 357, 381, 381, 391, 391, 393, 393, 408, 408, 485, 485, 508, 508, 509, 509, 520, 520, 543, 543, 565, 565, 571, 571, 582, 582, 608, 608, 675, 675, 689, 689, 737, 737]}, "(0, 0, ζ)": {"ζ = 0": [0, 0, 0, 144, 160, 160, 194, 194, 211, 236, 269, 288, 288, 309, 309, 319, 319, 340, 347, 347, 350, 350, 353, 384, 384, 385, 387, 408, 408, 434, 471, 471, 490, 490, 495, 517, 517, 552, 552, 555, 565, 568, 570, 570, 587, 593, 593, 622, 646, 657, 671, 675, 712, 757], "ζ = 1/4*": [52, 52, 94, 141, 141, 153, 208, 208, 211, 235, 272, 272, 272, 294, 307, 307, 328, 328, 332, 332, 346, 359, 359, 359, 382, 382, 407, 407, 431, 450, 479, 479, 500, 500, 517, 517, 540, 548, 548, 566, 567, 571, 571, 571, 573, 588, 588, 630, 646, 656, 670, 681, 721, 752], "ζ = 1/2": [98, 98, 105, 105, 178, 178, 186, 186, 233, 233, 243, 243, 288, 288, 314, 314, 317, 317, 328, 328, 335, 335, 362, 362, 378, 378, 422, 422, 446, 446, 488, 488, 513, 513, 515, 515, 543, 543, 561, 561, 571, 571, 575, 575, 579, 579, 627, 627, 654, 654, 666, 666, 738, 738]}}, "density_of_states": {"bin_width_cm-1": 40, "percent_of_modes": [0, 0, 1, 3, 5, 9, 6, 10, 9, 5, 5, 2, 9, 10, 10, 5, 5, 2, 3]}, "mean_frequency_cm-1": 421, "mean_frequency_by_element_cm-1": {"Mn": 326, "V": 298, "O": 473}, "debye_temperature_of_the_mean_frequency_K": 807, "widest_gap_cm-1": 0, "zero_point_energy_meV_per_atom": 78.3, "vibrational_free_energy_meV_per_atom": {"50 K": 78, "100 K": 78, "200 K": 73, "298 K": 62, "600 K": -6, "1000 K": -150}, "vibrational_entropy_J_per_K_mol_atoms": {"50 K": 0.2, "100 K": 1.9, "200 K": 7.8, "298 K": 13.9, "600 K": 28.3, "1000 K": 40.3}, "isochoric_heat_capacity_J_per_K_mol_atoms": {"50 K": 0.8, "100 K": 4.7, "200 K": 12.8, "298 K": 17.7, "600 K": 22.7, "1000 K": 24.1}, "isochoric_specific_heat_at_298_K_J_per_g_K": 0.619, "mean_on_site_force_constant_N_per_m": {"Mn": 405, "V": 321, "O": 234}, "rms_displacement_along_one_axis_at_298_K_Å": {"Mn": 0.051, "V": 0.057, "O": 0.066}, "rms_displacement_along_one_axis_at_0_K_Å": {"Mn": 0.034, "V": 0.037, "O": 0.051}, "rms_displacement_by_axis_at_298_K_Å": {"Mn": {"c": 0.048, "perpendicular to c": 0.052}, "V": {"c": 0.05, "perpendicular to c": 0.06}, "O": {"c": 0.059, "perpendicular to c": 0.07}}}, "ground_state": {"method": "r²SCAN+U", "program": "dft", "energy_above_hull_meV_per_atom": 16, "magnetic_order": "ferromagnetic"}, "notes_on_the_results": {"notes": ["With so small a gap the electrons are smeared by 0.15 eV, as a metal's are, which can put some of them across it.", "The band gap in r²SCAN+U is too small for Born charges, so the LO–TO splitting is left out near Γ, and the top of each band of modes may be too low. So may the highest frequency, and any gap between the bands may be too wide or not be real.", "The zone's boundary is listed only where a wave doubles the cell. The softest mode there has 44% of its kinetic energy on Mn, 28% on V and 28% on O, and moves the atoms mostly perpendicular to c. V moves furthest.", "The spectrum has no gap wider than 6 cm⁻¹.", "The forces are those of its calculated ferromagnetic order at 0 K.", "The remaining notes are on the crystal's structure and ground state.", "The gap depends on the magnetic order: on the k-points of the final runs in r²SCAN+U, an order with opposed spins at +15.6 meV per Mn or V atom has a gap about 0.4 eV wider than the given order's."]}, "run_times": {"this_property": ["r²SCAN+U single point, 59 runs (spin-polarised): from 20 s (18 atoms, 512 k-points) to 18 min (72 atoms, 128 k-points) on 16 vCPUs, summing to 6.5 h.", "r²SCAN+U single point (72 atoms, 128 k-points, spin-polarised): 5.6 min on 32 vCPUs (Intel Xeon).", "phonopy, phonon spectrum and thermal properties from given force constants (18 atoms): 2 s on 4 vCPUs (AMD EPYC).", "phonopy, phonon density of states from given force constants (18 atoms): 2 s on 4 vCPUs (AMD EPYC).", "phonopy, phonon dispersion from given force constants (18 atoms): 1 s on 4 vCPUs (AMD EPYC).", "Together these used 108 vCPU-hours."]}}